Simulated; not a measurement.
{"formula": "Nb2S3", "space_group": "P2_1/m", "property": "band gap", "method": {"name": "HSE06, without phonons or spin–orbit coupling", "program": "dft", "known_error": "In our tests HSE06 left no gap in two magnets that are measured to have one of about 1 eV or more."}, "notes": ["The calculation keeps the crystal's symmetry, so it could miss a gap that needs orbitals or charges to order, or atoms to pair.", "An atomic sphere holds only a third to three quarters of a 4d or 5d ion's spin."], "caution": "The crystal's structure or ground state is in some doubt; see the notes after the results.", "structure": {"cell": {"a": 6.225, "b": 3.377, "c": 8.883, "beta": 102.77}, "sites": [["Nb", "2e", 0.1207, 0.25, 0.1362], ["Nb", "2e", 0.3145, 0.25, 0.5077], ["S", "2e", 0.5224, 0.25, 0.3031], ["S", "2e", 0.7377, 0.25, 0.0131], ["S", "2e", 0.9625, 0.25, 0.6565]], "relaxed_in": "r²SCAN", "starting_structure": "a calculated one from the Open Quantum Materials Database"}, "values": {"band_gap_eV": 0.0, "sizes_of_the_largest_moments_within_atomic_spheres_μB": {"Nb": 0.14}}, "ground_state": {"method": "r²SCAN", "program": "dft", "energy_above_hull_meV_per_atom": 80, "band_gap_eV": 0.0, "magnetic_order": "ferromagnetic", "kind_of_order_is_decided_in_this_method": false}, "notes_on_the_results": {"notes": ["Neither spin has a gap at the Fermi level in HSE06.", "The remaining notes are on the crystal's structure and ground state.", "The crystal lies 80 meV per atom above another structure of this formula, one from our own calculations in space group P6_322.", "The magnetic order is undecided, since the lowest states are too close to rank with confidence. DFT often gives a metal weak moments that the real one lacks, so this one's may not be real."]}, "run_times": {"this_property": ["HSE06 single point with band energies, 2 runs (10 atoms, 80 k-points, bands at 11 k-points, spin-polarised): 5.6 to 8.0 min each on 16 vCPUs (AMD EPYC).", "PBEsol+U single point, 5 runs (10 atoms, 18 k-points, spin-polarised): 9 to 55 s each on 4 vCPUs (AMD EPYC), summing to 2.6 min.", "PBEsol+U search for the lowest filling of the orbitals (10 atoms, 18 k-points, spin-polarised, light settings): 4.5 min on 4 vCPUs (AMD EPYC).", "PBEsol+U single point (10 atoms, 18 k-points, spin-polarised): 7 s on 4 vCPUs (AMD EPYC).", "Together these used 4.1 vCPU-hours."]}}